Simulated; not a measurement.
{"formula": "TlAlSn2F8", "space_group": "P-1", "property": "orbital make-up of the electronic states", "method": {"name": "r²SCAN, with Löwdin's projections of the states", "program": "our DFT code", "known_error": "In our tests on 61 crystals, our DFT code and VASP agreed within 0.05 eV on a centre and 1 point on a share nine times in ten, but another choice of orbitals often changes a share by 10 to 60% of itself, and typically moves a centre by 0.1 eV, or by 0.3 for an early metal's d and 0.7 for a metal's p."}, "notes": ["Our DFT code projects the states on free atoms' orbitals, made orthogonal by Löwdin's method, and our own script averages over energy, so counts and shares are approximate.", "A shell's centre is the mean energy of the middle 80% of its filled states, over all its element's atoms, and its marks are the means around their 10% and 90% points. Its count includes its share of the bonds, so a formally empty shell has one too.", "What a shell has below the lowest energy that is counted, as in the 2s bands of N, O and F, is left out, so its count can be short.", "Energies are from the valence-band top, and states are counted down to −12 eV, or −17 for Tl 6s and Sn 5s. A shell may have gaps between its marks, so its centre is a mean and needn't be a level. Weight in a distant band can pull a mark far out, and the centre too.", "The shares of the highest filled and the lowest empty state are means over any states that are degenerate with them. Those within 0.3 eV can differ, since a flatter band nearby can outweigh that state.", "The rest of the states lies in shells that aren't named, such as most elements' outer s, or in no orbital, as between the atoms.", "These states are calculated without spin–orbit coupling, which would split Sn 5p and Tl 6p.", "The remaining notes are on the crystal's structure and ground state.", "Without spin–orbit coupling, the gap in r²SCAN of a halide of Tl or Pb is typically about 10% too narrow.", "With spin–orbit coupling a gap in r²SCAN is usually too narrow, so it needn't be nearer the real one than the gap without."], "caution": "The crystal's structure or ground state is in some doubt; see the notes after the results.", "structure": {"cell": {"a": 4.925, "b": 6.454, "c": 7.395, "alpha": 67.69, "beta": 63.18, "gamma": 83.08}, "sites": [["Tl", "1a", 0, 0, 0], ["Al", "1b", 0, 0, 0.5], ["Sn", "2i", 0.4896, 0.4348, 0.2602], ["F", "2i", -0.0288, 0.7688, 0.4294], ["F", "2i", 0.3453, 0.1283, 0.2499], ["F", "2i", 0.2234, 0.8427, 0.6396], ["F", "2i", 0.2151, 0.5616, 0.0652]], "relaxed_in": "r²SCAN", "starting_structure": "a calculated one from the Alexandria database"}, "values": {"filled_shells": {"Tl 6s": {"electrons_per_atom": 1.9, "centre_eV": -2.96, "lower_mark_eV": -5.5, "upper_mark_eV": -1.4}, "Tl 6p": {"electrons_per_atom": 0.4, "centre_eV": -3.68, "lower_mark_eV": -5.7, "upper_mark_eV": -0.8}, "Al 3p": {"electrons_per_atom": 0.5, "centre_eV": -5.38, "lower_mark_eV": -6.3, "upper_mark_eV": -3.3}, "Sn 5s": {"electrons_per_atom": 1.7, "centre_eV": -3.3, "lower_mark_eV": -7.5, "upper_mark_eV": -0.2}, "Sn 5p": {"electrons_per_atom": 0.9, "centre_eV": -3.57, "lower_mark_eV": -5.9, "upper_mark_eV": -0.4}, "F 2p": {"electrons_per_atom": 5.6, "centre_eV": -4.17, "lower_mark_eV": -6.2, "upper_mark_eV": -2.8}}, "shares_within_0.3_eV_of_the_valence_band_top_percent": {"Sn 5s": 50, "F 2p": 33, "Sn 5p": 13, "Tl 6p": 2, "Tl 6s": 1, "Al 3p": 1, "the rest": 2}, "shares_within_0.3_eV_of_the_conduction_band_bottom_percent": {"Tl 6p": 57, "Sn 5p": 23, "F 2p": 8, "Sn 5s": 6, "Al 3p": 1, "the rest": 6}, "shares_of_the_highest_filled_state_percent": {"Sn 5s": 51, "F 2p": 33, "Sn 5p": 12, "Tl 6p": 1, "the rest": 1}, "shares_of_the_lowest_empty_state_percent": {"Tl 6p": 64, "Sn 5p": 18, "Sn 5s": 6, "F 2p": 6, "the rest": 6}}, "ground_state": {"method": "r²SCAN", "program": "our DFT code", "energy_above_hull_meV_per_atom": 20, "magnetic_order": "none"}, "notes_on_the_results": {"notes": ["The remaining notes are on the crystal's structure and ground state.", "The crystal's relaxation moved far from the starting structure."]}, "run_times": {"this_property": ["Our DFT code, r²SCAN single point with density of states (12 atoms, 120 k-points, 1,080-point k-mesh for the density of states): 59 s on 16 vCPUs (Intel Xeon)."]}}